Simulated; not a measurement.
{"formula": "Li7Ba2CuN4", "space_group": "Imm2", "property": "band gap", "method": {"name": "HSE06, without phonons or spin–orbit coupling, but for the values that name the coupling", "program": "dft", "known_error": "In our tests on 80 compounds of Cu or Ag, HSE06 missed the measured gap by 0.35 eV on average, and was usually too narrow."}, "notes": ["HSE06's band edges were sought on its k-mesh, at points where the ground state's bands lie at or near their edges, and where its own levels pointed to a narrower gap. So a place that symmetry doesn't fix is usually taken from those bands, and is only rough.", "Coordinates of k are in the reciprocal axes of the conventional cell."], "structure": {"cell": {"a": 3.735, "b": 3.849, "c": 28.437}, "sites": [["Li", "2a", 0, 0, 0], ["Li", "2a", 0, 0, 0.1543], ["Li", "2a", 0, 0, 0.4731], ["Li", "2a", 0, 0, 0.6781], ["Li", "2b", 0, 0.5, 0.4035], ["Li", "2b", 0, 0.5, 0.7207], ["Li", "2b", 0, 0.5, 0.93], ["Ba", "2a", 0, 0, 0.5766], ["Ba", "2b", 0, 0.5, 0.8267], ["Cu", "2b", 0, 0.5, 0.2502], ["N", "2a", 0, 0, 0.3972], ["N", "2a", 0, 0, 0.7527], ["N", "2b", 0, 0.5, 0.0038], ["N", "2b", 0, 0.5, 0.6463]], "relaxed_in": "r²SCAN", "starting_structure": "a calculated one, made by putting other elements into a structure from the Materials Project or the Crystallography Open Database and relaxing it with the learned potential PET-OMat"}, "values": {"band_gap_eV": 1.34, "gap_type": "indirect", "valence_top_at": "zone-boundary point k = (0.5, 0, 0.5)", "conduction_bottom_at": "near k = (0.5, 0.45, 0)", "least_direct_gap_eV": 1.4, "least_direct_gap_at": "near k = (0.5, 0.45, 0)", "band_gap_with_spin_orbit_eV": 1.33}, "ground_state": {"method": "r²SCAN", "program": "dft", "energy_above_hull_meV_per_atom": 10, "band_gap_eV": 0.58, "magnetic_order": "none"}, "notes_on_the_results": {"notes": ["The gap with spin–orbit coupling is HSE06's, less the 0.01 eV that the coupling takes from the gap in r²SCAN on this structure."]}, "run_times": {"this_property": ["HSE06 single point with band energies (14 atoms, 81 k-points, bands at 5 k-points): 25 s on 16 vCPUs (AMD EPYC).", "r²SCAN+SOC single point with band energies (14 atoms, 96 k-points, with a search for the band edges over many further k-points): 76 s on 16 vCPUs (Intel Xeon).", "Together these used 27 vCPU-minutes.", "Of these, the runs added for a study of the band edges with spin–orbit coupling (methods run: r²SCAN+SOC) used 20 vCPU-minutes.", "A calculation may also rest on runs that weren't added for it."]}}